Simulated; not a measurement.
{"formula": "TiSi", "space_group": "Cmcm", "property": "plasma frequency and Fermi velocity", "method": {"name": "r²SCAN", "program": "The DFT code and BoltzTraP2 26.3.1", "known_error": "In our tests on 28 metals, its plasma frequencies missed the measured ones by 13% in the median and were mostly too high, most of all in the magnets Fe and FeSn, at 1.7 and 2.6 times the measured."}, "notes": ["BoltzTraP2 interpolated the bands from 1428 irreducible k-points. The sums over the Fermi surface are at 300 K, without spin–orbit coupling. The plasma frequency is Drude's, unscreened. All electrons are taken to have one mean free path λ, which isn't calculated. Correlations that make electrons heavier are left out."], "values": {"plasma_frequency_eV": 3.07, "rms_fermi_velocity_1e5_m_per_s": 4.24, "resistivity_times_mean_free_path_1e-16_ohm_m2": 23.2, "lowest_plasma_frequency_eV": 2.94, "highest_plasma_frequency_eV": 3.25, "resistivity_times_mean_free_path_along_best_axis_1e-16_ohm_m2": 21.6, "resistivity_times_mean_free_path_along_worst_axis_1e-16_ohm_m2": 24.5}, "structure": {"cell": {"a": 3.509, "b": 9.358, "c": 3.593}, "sites": [["Ti", "4c", 0, 0.144, 0.25], ["Si", "4c", 0, 0.4171, 0.25]], "relaxed_in": "r²SCAN", "starting_structure": "a calculated one from the Alexandria database"}, "ground_state": {"method": "r²SCAN", "program": "dft", "energy_above_hull_meV_per_atom": 0, "magnetic_order": "none"}, "notes_on_the_results": {"notes": ["The plasma frequency is 3.25 eV along c, 3.02 along b and 2.94 along a, with a root mean square of 3.07.", "The resistivity times λ is 21.6 × 10⁻¹⁶ Ω m² along c, 23.7 along b and 24.5 along a, with a harmonic mean of 23.2."]}, "run_times": {"this_property": ["r²SCAN single point with band energies, 4 runs (4 atoms, 864 k-points): from 7 s (bands at 216 k-points) to 9 s (bands at 552 k-points) on 4 vCPUs (AMD EPYC), summing to 32 s.", "r²SCAN single point with band energies (4 atoms, 864 k-points, bands at 1,428 k-points): 8 s on 16 vCPUs (AMD EPYC).", "BoltzTraP2, band interpolation and Boltzmann transport, 3 runs (4 atoms, 4 bands): from 4 s (216 irreducible k-points) to 9 s (1,428 irreducible k-points) on 4 vCPUs (AMD EPYC), summing to 17 s.", "Together these used 5.4 vCPU-minutes."]}}